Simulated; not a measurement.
{"formula": "DyCuOSe", "space_group": "P4/nmm", "property": "dielectric response", "method": {"name": "r²SCAN perturbation theory, at 0 K", "program": "our DFT code", "known_error": "In our tests against measurements, in r²SCAN, electronic permittivities over 5, in transition metals' compounds, were typically 16% too high (12 crystals), and static ones under 20 in those compounds were 13% off (10, mostly measured at room temperature); in oxides with 4f in the core, three electronic ones were within 7% and four static ones under 30 were 1 to 22% off."}, "notes": ["Our six compounds of Cu had electronic permittivities 15 to 38% too high.", "The indices and the reflectance, at normal incidence, hold well below the gap and above the vibrations, and the polarisability is by Clausius and Mossotti's relation. A single permittivity is a mean over directions, and the single index and the reflectance follow from the mean electronic permittivity. The principal indices are listed lowest first, and the birefringence is their spread.", "Tensors have x along a and y in the plane of a and b, and a Born tensor is that of the atom at its site's listed position, with a row for each direction of the field.", "The listed frequencies are harmonic, at Γ and transverse, with each degenerate set given once. Stability away from Γ wasn't calculated.", "The remaining notes are on the crystal's structure and ground state.", "Dy is calculated as trivalent, with its 4f electrons held in the core, so their moment and levels are left out. Its PAW file is pslibrary's, regenerated with an added f projector that was set by agreement with VASP.", "r²SCAN puts Cu's and Ag's filled d levels too high, so such a compound's gap is typically 0.6 to 1.1 eV too narrow, and can close."], "structure": {"origin_choice": 2, "cell": {"a": 3.861, "c": 8.726}, "sites": [["Dy", "2c", 0.25, 0.25, 0.3716], ["Cu", "2a", 0.75, 0.25, 0], ["O", "2b", 0.75, 0.25, 0.5], ["Se", "2c", 0.25, 0.25, 0.8177]], "relaxed_in": "r²SCAN", "starting_structure": "a calculated one from the Materials Project"}, "values": {"static_permittivity": 18.3, "electronic_permittivity": 7.04, "ionic_permittivity": 11.3, "refractive_index": 2.65, "principal_refractive_indices": [2.52, 2.719, 2.719], "birefringence": 0.199, "reflectance_below_the_gap": 0.205, "electronic_polarisability_Å3_per_formula_unit": 10.4, "static_permittivity_tensor": [[20.5, 0, 0], [0, 20.5, 0], [0, 0, 14.0]], "electronic_permittivity_tensor": [[7.39, 0, 0], [0, 7.39, 0], [0, 0, 6.35]], "born_charges_e": [{"site": "Dy", "mean": 4.46, "tensor": [[4.45, 0, 0], [0, 4.45, 0], [0, 0, 4.49]]}, {"site": "Cu", "mean": 0.84, "tensor": [[0.95, 0, 0], [0, 0.95, 0], [0, 0, 0.61]]}, {"site": "O", "mean": -3.13, "tensor": [[-3.0, 0, 0], [0, -3.0, 0], [0, 0, -3.38]]}, {"site": "Se", "mean": -2.17, "tensor": [[-2.4, 0, 0], [0, -2.4, 0], [0, 0, -1.72]]}], "infrared_active_frequencies_cm-1": [52, 90, 108, 159, 374, 485], "permittivity_that_each_adds": [1.23, 0.64, 5.2, 1.09, 2.33, 0.81], "other_optical_frequencies_cm-1": [75, 93, 121, 155, 173, 195, 376, 539], "highest_polar_longitudinal_frequency_cm-1": 574}, "ground_state": {"method": "r²SCAN", "program": "our DFT code", "energy_above_hull_meV_per_atom": 10, "magnetic_order_without_4f_moments": "none"}, "repeats": [{"of": "the dielectric response", "report": ["VASP calculated the response to a field from finite fields, and the vibrations at Γ from displacements in r²SCAN, for the crystal as our DFT code relaxed it.", "Electronic permittivity ε∞, with the ions held: 7.31 in the plane of a and b and 6.30 along c, with a mean of 6.98. Well below the gap and above the vibrations, the mean gives a refractive index of 2.641, and the birefringence is 0.193, with the lower index for a field along c.", "Born charges in e, as means over directions: Dy +4.45, Cu +0.84 (principal values +0.62, +0.96 and +0.96), O −3.11, Se −2.18 (principal values −2.41, −2.41 and −1.72).", "Static permittivity, with the ions free and the cell held: 20.6 in the plane of a and b and 13.9 along c, with a mean of 18.3. Of the 11.4 that the ions add to the mean, 5.38 comes from the vibration at 107 cm⁻¹ (kinetic energy 67% Se and 27% Cu), 2.39 from that at 367 cm⁻¹ (92% O) and 1.11 from that at 159 cm⁻¹ (57% Se and 39% Cu). The lowest vibration that adds 0.1 or more is at 53 cm⁻¹ (53% Cu and 36% Dy), and adds 1.08. The polar vibrations' mean frequency, weighted by what each adds and taken over inverse squares, is 107 cm⁻¹.", "Optical vibrations at Γ, without the longitudinal shift, in cm⁻¹: 53* (×2), 75 (×2), 91*, 93, 107* (×2), 119 (×2), 154 (×2), 159*, 173, 195, 367* (×2), 372, 484*, 534 (×2). Those marked * are infrared-active. The lowest one's kinetic energy is 53% Cu and 36% Dy, and the highest one's 100% O. With the field that a long polar wave brings, the highest frequency in any direction is 573 cm⁻¹, and that vibration's kinetic energy is 92% O.", "VASP's response to a field is on a fixed k-mesh, and unlike our DFT code's has no test of its own error. We set its finite fields up to 2.5 times as strong as those from which VASP warns of tunnelling.", "The f projector that our DFT code uses for Dy was set by agreement with VASP, so the two codes aren't wholly independent here."]}], "notes_on_the_results": {"notes": ["Of the 11.3 that the ions add to the mean permittivity, 5.20 comes from the vibration at 108 cm⁻¹ (kinetic energy 67% Se and 28% Cu), 2.33 from that at 374 cm⁻¹ (92% O) and 1.23 from that at 52 cm⁻¹ (52% Cu and 37% Dy). The polar vibrations' mean frequency, weighted by what each adds and taken over inverse squares, is 104 cm⁻¹.", "The lowest optical vibration's kinetic energy is 52% Cu and 37% Dy, and the highest one's 99% O.", "The structure's symmetry forbids piezoelectricity."]}, "run_times": {"this_property": ["Our DFT code, r²SCAN DFPT Γ-point phonons, permittivity and Born charges with their ground state (8 atoms, 100 k-points, 400-point k-mesh for the field's response in a reduced basis, 1,176-point k-mesh for the sum of the electric susceptibility): 1.8 min on 16 vCPUs (AMD EPYC)."]}}